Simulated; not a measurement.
{"formula": "TmAl", "space_group": "Pbcm", "property": "Bader charges", "method": {"name": "r²SCAN, with Bader's analysis of the density", "program": "our DFT code", "known_error": "In our tests on ten compounds of lanthanides with 4f in the core, our DFT code's charge on the lanthanide was 0.03 to 0.08 e higher than VASP's, and no other element's differed by more."}, "notes": ["Sites are numbered by element in the order of the structure's list, and are given only where an element's atoms differ by 0.05 e or more.", "A Bader charge is not an oxidation state: in a salt it's usually smaller, and in an alloy it also counts how the atoms share the space.", "Our own script averages the atoms' charges, and gives any maximum of the density on a bond between two like atoms of a non-metal or metalloid to those atoms.", "Electrons between the atoms, as in an electride, count as an atom's unless the density has a maximum there.", "The remaining notes are on the crystal's structure and ground state.", "Tm is calculated as trivalent, with its 4f electrons held in the core, so their moment and levels are left out. Its PAW file is pslibrary's, regenerated with an added f projector that was set by agreement with VASP."], "caution": "The crystal's structure or ground state is in some doubt; see the notes after the results.", "structure": {"cell": {"a": 5.755, "b": 11.231, "c": 5.533}, "sites": [["Tm", "4d", 0.1011, 0.168, 0.25], ["Tm", "4d", 0.339, 0.4836, 0.25], ["Al", "4c", 0.5678, 0.25, 0], ["Al", "4d", 0.1596, 0.9025, 0.25]], "relaxed_in": "r²SCAN", "starting_structure": "a calculated one from the Materials Project"}, "values": {"mean_charges_e": {"Tm": 1.21, "Al": -1.21}, "charges_of_unlike_sites_e": {"Al1": -0.95, "Al2": -1.48}, "mean_basin_volumes_Å3": {"Tm": 18.6, "Al": 26.1}}, "ground_state": {"method": "r²SCAN", "program": "our DFT code", "energy_above_hull_meV_per_atom": 0, "magnetic_order_without_4f_moments": "none"}, "notes_on_the_results": {"notes": ["The remaining notes are on the crystal's structure and ground state.", "Learned potentials relaxed some other structures of this formula and put them higher, and DFT didn't calculate them, so one may still be lower."]}, "run_times": {"this_property": ["Our DFT code, r²SCAN single point with Bader charges (16 atoms, 252 k-points): 18 s on 16 vCPUs (AMD EPYC)."]}}